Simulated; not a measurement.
{"formula": "YZrIn2", "space_group": "P4/mmm", "property": "Bader charges", "method": {"name": "r²SCAN, with Bader's analysis of the density", "program": "our DFT code", "known_error": "In our tests on over 100 crystals, our DFT code's and VASP's mean charges of an element differed by 0.01 e in the median, and by about 0.3 e at most, in perchlorates, where our DFT code's match a calculation with all the electrons."}, "notes": ["A Bader charge is not an oxidation state: in a salt it's usually smaller, and in an alloy it also counts how the atoms share the space.", "Our own script averages the atoms' charges, and gives any maximum of the density on a bond between two like atoms of a non-metal or metalloid to those atoms.", "Electrons between the atoms, as in an electride, count as an atom's unless the density has a maximum there.", "The remaining notes are on the crystal's structure and ground state.", "r²SCAN can give a metal moments that are too large, or that the real one lacks, and can choose the wrong order."], "caution": "The crystal's structure or ground state is in some doubt; see the notes after the results.", "structure": {"cell": {"a": 3.271, "c": 8.926}, "sites": [["Y", "1a", 0, 0, 0], ["Zr", "1b", 0, 0, 0.5], ["In", "2h", 0.5, 0.5, 0.2614]], "relaxed_in": "r²SCAN", "starting_structure": "a calculated one from the Alexandria database"}, "values": {"mean_charges_e": {"Y": 1.24, "Zr": 0.91, "In": -1.08}, "mean_basin_volumes_Å3": {"Y": 18.3, "Zr": 19.1, "In": 29.1}}, "ground_state": {"method": "r²SCAN", "program": "our DFT code", "energy_above_hull_meV_per_atom": 38, "magnetic_order": "antiferromagnetic", "kind_of_order_is_decided_in_this_method": false}, "notes_on_the_results": {"notes": ["The remaining notes are on the crystal's structure and ground state.", "The magnetic order is undecided, since the lowest states are too close to rank with confidence."]}, "run_times": {"this_property": ["Our DFT code, r²SCAN single point with Bader charges (8 atoms, 1,156 k-points, spin-polarised): 37 s on 16 vCPUs (AMD EPYC)."]}}